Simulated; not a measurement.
{"formula": "DyWB4", "space_group": "Pbam", "property": "electric field gradients and quadrupole couplings", "method": {"name": "r²SCAN", "program": "our DFT code", "known_error": "In our tests on 74 crystals, 83 quadrupole couplings of various elements lay typically 10% from the measured ones, and within 25% four times in five, though small ones can be far off."}, "notes": ["The gradients are for atoms at rest. Vzz is the tensor's principal value of largest size. A coupling is the size of eQVzz/h, for the isotope's tabulated quadrupole moment Q (Stone, IAEA, INDC(NDS)-0833, 2021). A site's number counts its element's sites in the structure's order.", "Spin–orbit coupling is left out, which can move the gradients at and beside W. In our tests it moved some heavy elements' by next to nothing, and Bi's in Bi₂Se₃ by over half.", "We haven't compared a gradient at W with measurement, so the known error doesn't cover it.", "Any hyperfine field from the 4f moments of Dy is left out.", "The remaining notes are on the crystal's structure and ground state.", "Dy is calculated as trivalent, with its 4f electrons held in the core, so their moment and levels are left out. Its PAW file is pslibrary's, regenerated with an added f projector that was set by agreement with VASP.", "In an intermetallic compound, boride, carbide or silicide of a transition metal, the gap in r²SCAN can be too wide as well as too narrow.", "The ground state's values with spin–orbit coupling are our DFT code's without it, plus the changes that VASP finds in r²SCAN, since our DFT code can't add it with our PAW files that hold 4f electrons in the core."], "structure": {"cell": {"a": 6.021, "b": 11.636, "c": 3.617}, "sites": [["Dy", "4g", 0.1273, 0.1494, 0], ["W", "4g", 0.1299, 0.416, 0], ["B", "4h", 0.0239, 0.6931, 0.5], ["B", "4h", 0.1137, 0.5473, 0.5], ["B", "4h", 0.1339, 0.9681, 0.5], ["B", "4h", 0.2136, 0.8138, 0.5]], "relaxed_in": "r²SCAN", "starting_structure": "a calculated one from the Materials Project"}, "values": {"sites": {"Dy": {"Vzz_1e21_V_per_m2": null}, "W": {"Vzz_1e21_V_per_m2": -9.66, "asymmetry": 0.04}, "B1": {"Vzz_1e21_V_per_m2": -0.68, "asymmetry": 0.29, "Vzz_axis": "at 43° to its shortest bond (to B)", "isotope": "11B", "quadrupole_coupling_size_MHz": 0.663, "highest_NQR_line_MHz": 0.336}, "B2": {"Vzz_1e21_V_per_m2": -0.27, "asymmetry": 0.66, "Vzz_axis": "towards a neighbouring B", "isotope": "11B", "quadrupole_coupling_size_MHz": 0.263, "highest_NQR_line_MHz": 0.14}, "B3": {"Vzz_1e21_V_per_m2": -0.71, "asymmetry": 0.14, "Vzz_axis": "towards a neighbouring B", "isotope": "11B", "quadrupole_coupling_size_MHz": 0.7, "highest_NQR_line_MHz": 0.351}, "B4": {"Vzz_1e21_V_per_m2": 0.77, "asymmetry": 0.48, "Vzz_axis": "at 89° to its shortest bond (to B)", "isotope": "11B", "quadrupole_coupling_size_MHz": 0.76, "highest_NQR_line_MHz": 0.394}}}, "ground_state": {"method": "r²SCAN", "program": "our DFT code", "energy_above_hull_meV_per_atom": 0, "magnetic_order_without_4f_moments": "none"}, "notes_on_the_results": {"notes": ["In 10²¹ V/m², Vzz comes out as −8.43 (asymmetry 0.53) at Dy. That isn't given as a value, since the 4f electrons are frozen as a round shell, which leaves out their own gradient.", "By Löwdin's projections, B1's p orbital along the axis of Vzz holds 0.89 electrons, and the two across it 0.84 each on average; B3's p orbital along the axis of Vzz holds 0.89 electrons, and the two across it 0.85 each on average; B4's p orbital along the axis of Vzz holds 0.77 electrons, and the two across it 0.91 each on average. These counts move charge from anions to cations, so they compare only between sites with like neighbours, and to about 0.03 electron. In our tests an imbalance of under 0.2 electron followed the gradient poorly."]}, "run_times": {"this_property": ["Our DFT code, r²SCAN single point with electric field gradients (24 atoms, 162 k-points): 7 s on 16 vCPUs (AMD EPYC).", "Our DFT code, r²SCAN single point (24 atoms, 162 k-points): 7 s on 16 vCPUs (AMD EPYC).", "Together these used 3.7 vCPU-minutes."]}}